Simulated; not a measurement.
{"formula": "Ba3Tc2O7", "space_group": "I4/mmm", "property": "altermagnetism and spin splitting", "method": {"name": "r²SCAN", "program": "dft", "known_error": "Its classing of a given order agreed with a second analysis for all 137 antiferromagnets in our tests, so it is as sure as the calculated order and structure."}, "notes": ["The remaining notes are on the crystal's structure and ground state.", "r²SCAN can choose the wrong magnetic order, or give one to a crystal that really has none."], "caution": "The crystal's structure or ground state is in some doubt; see the notes after the results.", "values": {"is_altermagnet": false, "largest_spin_moment_within_a_sphere_μB": 1.52}, "structure": {"cell": {"a": 4.03, "c": 21.485}, "sites": [["Ba", "2a", 0, 0, 0], ["Ba", "4e", 0, 0, 0.1844], ["Tc", "4e", 0, 0, 0.4046], ["O", "2b", 0, 0, 0.5], ["O", "4e", 0, 0, 0.3106], ["O", "8g", 0, 0.5, 0.0954]], "relaxed_in": "r²SCAN", "starting_structure": "a calculated one from the Alexandria database"}, "ground_state": {"method": "r²SCAN", "program": "dft", "energy_above_hull_meV_per_atom": 0, "magnetic_order": "antiferromagnetic"}, "notes_on_the_results": {"notes": ["In the calculated order, spins are opposed in all of the Tc–Tc pairs at 4.03 Å and in all at 4.10 Å. The real crystal's pattern can be another.", "It isn't an altermagnet, since a translation takes one spin's atoms to the other's, which makes the two spins' bands the same at every k-point. None of the orders that were searched is one.", "The remaining notes are on the crystal's structure and ground state.", "Without a U, the gap in r²SCAN of a compound with moments on an open d shell can be several times too narrow."]}}